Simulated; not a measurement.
{"formula": "Zr4NiN2", "space_group": "Cmcm", "property": "electric field gradients and quadrupole couplings", "method": {"name": "r²SCAN", "program": "our DFT code", "known_error": "In our tests on 74 crystals, 83 quadrupole couplings of various elements lay typically 10% from the measured ones, and within 25% four times in five, though small ones can be far off."}, "notes": ["The gradients are for atoms at rest. Vzz is the tensor's principal value of largest size. A coupling is the size of eQVzz/h, for the isotope's tabulated quadrupole moment Q (Stone, IAEA, INDC(NDS)-0833, 2021). A site's number counts its element's sites in the structure's order.", "The gradient at Ni is less sure than the known error says. In our repeats of gradients over 0.3 × 10²¹ V/m² that passed our other checks, our DFT code's and VASP's sizes differed by over a quarter at 17 of 48 sites of Ni and 12 of 44 of Ir, against 4% of all others."], "caution": "Some of these results are doubtful; see the notes after them.", "structure": {"cell": {"a": 3.296, "b": 10.975, "c": 11.65}, "sites": [["Zr", "4a", 0, 0, 0], ["Zr", "4c", 0, 0.4336, 0.25], ["Zr", "8f", 0, 0.2663, 0.6106], ["Ni", "4c", 0, 0.1131, 0.25], ["N", "8f", 0, 0.3659, 0.0604]], "relaxed_in": "r²SCAN", "starting_structure": "a calculated one from the Alexandria database"}, "values": {"sites": {"Zr1": {"Vzz_1e21_V_per_m2": 3.8, "asymmetry": 0.11, "isotope": "91Zr", "quadrupole_coupling_size_MHz": 16.2, "highest_NQR_line_MHz": 4.84}, "Zr2": {"Vzz_1e21_V_per_m2": -2.91, "asymmetry": 0.86, "isotope": "91Zr", "quadrupole_coupling_size_MHz": 12.4, "highest_NQR_line_MHz": 3.35}, "Zr3": {"Vzz_1e21_V_per_m2": -2.25, "asymmetry": 0.93, "isotope": "91Zr", "quadrupole_coupling_size_MHz": 9.56, "highest_NQR_line_MHz": 2.56}, "Ni": {"Vzz_1e21_V_per_m2": -4.87, "asymmetry": 0.94, "isotope": "61Ni", "quadrupole_coupling_size_MHz": 19.1, "highest_NQR_line_MHz": 10.9}, "N": {"Vzz_1e21_V_per_m2": -0.27, "asymmetry": 0.13, "Vzz_axis": "at 51° to its shortest bond (to Zr)", "isotope": "14N", "quadrupole_coupling_size_MHz": 0.135, "highest_NQR_line_MHz": 0.106}}}, "ground_state": {"method": "r²SCAN", "program": "our DFT code", "energy_above_hull_meV_per_atom": 2, "magnetic_order": "none"}, "notes_on_the_results": {"notes": ["At N, a coarser mesh of k-points changes the gradient by 5%.", "Among the atoms of N, Vzz lies along 2 different directions.", "By Löwdin's projections, N's p orbital along the axis of Vzz holds 1.41 electrons, and the two across it 1.40 each on average. These counts move charge from anions to cations, so they compare only between sites with like neighbours, and to about 0.03 electron. In our tests an imbalance of under 0.2 electron followed the gradient poorly.", "At Zr1, Zr2, Zr3 and Ni, a coarser mesh of k-points may change the gradient by up to a quarter, or by 0.04 × 10²¹ V/m² where it is small.", "Where the asymmetry is near 1, Vzz's sign and axis say little."]}, "run_times": {"this_property": ["Our DFT code, r²SCAN single point with electric field gradients, 2 runs (14 atoms): 15 s (450 k-points) and 19 s (882 k-points) on 16 vCPUs (AMD EPYC).", "Our DFT code, r²SCAN single point (14 atoms, 450 k-points): 15 s on 16 vCPUs (AMD EPYC).", "Together these used 13 vCPU-minutes."]}}